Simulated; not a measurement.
{"formula": "Te2Se", "space_group": "P6_3/mmc", "property": "optical response and colour of a metal", "method": {"name": "r²SCAN+rVV10", "program": "dft", "known_error": "In our tests on 21 metals, its reflectance near 633 nm missed the measured one by 4 percentage points in the median, but by 19 to 28 in copper, TiN and AuAl₂, and in an earlier test by 38 in VN."}, "notes": ["The spectrum is that of independent particles, without local fields or spin–orbit coupling. The free electrons' damping isn't calculated, but taken as 0.1 eV. The transitions between bands are smeared by 0.1 eV, and their lifetimes, which would smooth peaks and dips, are left out.", "A reflectance is a flat surface's at normal incidence, and the colour is that of its mirror reflection in daylight. They and ε are means over polarisations. The film is free-standing and has that mean ε, and the sunlight is AM1.5G. The sphere is far smaller than the wavelength, and a value for a range is a mean over photon energy."], "caution": "Some of these results are doubtful; see the notes after them.", "structure": {"cell": {"a": 4.103, "c": 11.698}, "sites": [["Te", "4f", "1/3", "2/3", 0.0802], ["Se", "2b", 0, 0, 0.25]], "relaxed_in": "r²SCAN+rVV10", "starting_structure": "a calculated one from the Alexandria database"}, "values": {"unscreened_plasma_energy_of_free_electrons_eV": null, "polarisation_of_plasmon_and_onset": "none, as they are those of the mean ε", "lowest_plasmon_eV": null, "interband_onset_eV": null, "reflectance_percent": {"450 nm": 78, "550 nm": 81, "633 nm": 82, "650 nm": 82}, "permittivity_at_633_nm": {"ε1": -32, "ε2": 21}, "interband_ε2": {"0.5 eV": 207, "0.75 eV": 243, "1 eV": 127, "1.25 eV": 73, "1.5 eV": 46, "2 eV": 20, "3 eV": 7.9, "5 eV": 2.3}, "plasmonic_quality_−ε1/ε2_at_633_nm": 1.5, "colour_CIELAB": {"L*": 92, "a*": 0, "b*": 2, "C*": 2}, "sunlight_absorbed_by_an_opaque_piece_percent": 19, "daylight_through_a_10_nm_film_percent": 17, "width_of_hyperbolic_range_eV": 0.0, "absorption_of_a_small_sphere_in_water_um2_per_um3": {"400 to 700 nm": 8.9, "700 to 1350 nm": 1.7}, "mean_interband_ε2_from_800_to_2500_nm": 145}, "ground_state": {"method": "r²SCAN+rVV10", "program": "dft", "energy_above_hull_meV_per_atom": 121, "magnetic_order": "none"}, "notes_on_the_results": {"notes": ["In this method it is a semimetal, whose few free carriers depend on how the Fermi level is smeared. Their plasma energy comes out about 1.1 eV (1.0 across c and 1.3 along c), which is too rough to count as a value, and the plasmon gets none either.", "Up to 8 eV, the mean ε₂ of the transitions between bands has a local peak of 327 at 0.6 eV. It is already over 1 at 0.3 eV, the lowest energy that is looked at, so no onset is given.", "At 633 nm, by axis, ε is −24 + 23i across c and −48 + 16i along c. Depending on the polarisation, it reflects 78% across c and 91% along c, a contrast of 14 points by the unrounded values.", "The absorption of a small sphere of it in water has no strong, clear peak between 0.5 and 5 eV, but rises to 200 μm² per μm³ by 5 eV. The sphere's plasmon needs ε₁ near −3.5 and a small ε₂.", "From 6.45 eV to 7.95 eV, ε₁ is negative for one polarisation and positive for another. But to count as hyperbolic it has to be larger in size than ε₂ in both, and no such range is 0.05 eV wide. Within that stretch it comes nearest at 6.84 eV, where ε is 0.96 + 2.2i across c and −0.73 + 2.3i along c.", "The remaining notes are on the crystal's structure and ground state.", "The crystal lies 121 meV per atom above another structure of this formula, one from our own calculations in space group C2, whose strongest bonds, judged by their lengths, form chains.", "The ground state's bands, in r²SCAN+rVV10, touch or overlap only slightly, and that functional can close a real gap.", "Spin–orbit coupling takes the ground state's density of states at the Fermi level from 0.09 to 0.12 per eV per atom."]}, "run_times": {"this_property": ["r²SCAN+rVV10 single point with independent-particle optics (6 atoms, 484 k-points, 97 bands, k·p interpolation between the k-points): 79 s on 4 vCPUs (Intel Xeon)."]}}